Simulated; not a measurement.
{"material": "amorphous Al₀.₈Nb₀.₂O₁.₇ on GaN", "family": "amorphous insulators on GaN and silicon carbide", "design": {"channel": "GaN", "host": "Al", "guest": "Nb", "share": 0.2, "nitrogen": 0}, "what": "one periodic stack of amorphous Al₀.₈Nb₀.₂O₁.₇ and GaN(0001), with two interfaces", "formula": "Al37Ga120Nb9H18N120O87", "method": "Quenched from the melt with the learned potential PET-MAD, and partly relaxed in r²SCAN with the channel's inner planes held. The barriers use this stack's line-up, HSE06 edges for the channel, and dielectric-dependent PBE0 edges for the vibrating glass. The channel is two mirrored halves, whose backs are capped with hydrogen and face each other across a gap.", "check_against_measurements": {"summary": "Barriers for holes were compared with 18 photoemission values from three groups, mostly of simple oxides on GaN. A change of insulator within one group's values was 0.63 eV off, against 1.03 eV for predicting no change, but among the metal oxides alone it was hardly better than predicting no change. Barriers for electrons failed the same check (1.6 eV off, no better than no change), and oxynitrides, the interface's own dipole and the other properties are unchecked.", "properties": {"barrier for holes": {"bar": "missed, with an error in a change of 0.63 eV, where 0.5 was allowed and predicting no change gives 1.03", "least_change_taken_as_resolved": "0.65 eV"}}, "failed": {"barrier for electrons": "an error in a change of 1.63 eV, against a bar of 0.50 and 1.60 for predicting no change"}}, "known_limit": "Against 12 measured cases on GaN and SiC, ten of this method's conduction edges were within about 0.8 eV, as often high as low. MgO's was about 3 eV too low, and that of an oxide of Al and Ti 1.5 eV too high. So a change in the barrier for electrons between insulators was no better than predicting none.", "caveats": ["By our own rule, a cell is partly crystallised if its cations' strongest Bragg peak is over half a perfect crystal's. Glassy ones have 0.15 to 0.4 of it, and some lie between.", "The hybrid's gaps of these glasses can miss those of real films by about 2 eV either way. Silica's is 9.9 eV against a measured 8.9 (Afanas'ev and Stesmans, 2000), and MgO's barriers on GaN are 2.3 eV for holes and 0.1 for electrons, against a measured 1.2 and 2.8 (Supardan and colleagues, 2019)."], "against_photoemission": "This very pair wasn't compared. In the check's Al₂O₃ on GaN, the insulator's conduction edge over the channel's valence edge is 0.13 eV above the median of 3 series of measurements (whose values span 0.8 eV), and the barrier for holes is within 0.1 eV of the median of 2 series of measurements (whose values span 0.8 eV). This design may miss by another amount.", "quench_ps": 13.8, "partly_crystallised": false, "strongest_bragg_peak_of_the_cations": 0.24, "barriers_ev": {"electrons": 1.996, "holes": 1.519}, "r2scan_gap_at_one_k_point_ev": 2.138, "largest_force_left_ev_angstrom": 0.099, "structure_from_learned_potential": {"lattice_angstrom": [[9.567, 5.524, 0.0], [-9.567, 5.524, 0.0], [0.0, 0.0, 45.572]], "sites_fractional": [["Ga", 0.0066, 0.5038, 0.6172], ["Ga", 0.1592, 0.8322, 0.6183], ["Ga", 0.0076, 0.0036, 0.6174], ["Ga", 0.1674, 0.3331, 0.6145], ["Ga", 0.3368, 0.677, 0.6164], ["Ga", 0.3376, 0.1717, 0.6151], ["Ga", 0.5028, 0.504, 0.617], ["Ga", 0.6654, 0.8373, 0.6139], ["Ga", 0.5015, 0.0073, 0.6145], ["Ga", 0.6719, 0.3406, 0.6163], ["Ga", 0.8335, 0.6713, 0.6124], ["Ga", 0.8373, 0.1753, 0.6165], ["N", 0.1677, 0.6713, 0.6023], ["N", 0.3283, 0.9977, 0.6027], ["N", 0.17, 0.1689, 0.6006], ["N", 0.3356, 0.5061, 0.6035], ["N", 0.4997, 0.8403, 0.6003], ["N", 0.5055, 0.3393, 0.6015], ["N", 0.6642, 0.6702, 0.6006], ["N", 0.8387, 0.0064, 0.6038], ["N", 0.671, 0.1733, 0.6015], ["N", 0.8402, 0.504, 0.6018], ["N", 0.0013, 0.8371, 0.6009], ["N", 0.0023, 0.3377, 0.6013], ["Ga", 0.1665, 0.6675, 0.5594], ["Ga", 0.3316, 0.9987, 0.5594], ["Ga", 0.1669, 0.1664, 0.5586], ["Ga", 0.3341, 0.5011, 0.5595], ["Ga", 0.4993, 0.834, 0.5582], ["Ga", 0.501, 0.3342, 0.5589], ["Ga", 0.6656, 0.6666, 0.5582], ["Ga", 0.8351, 0.0014, 0.5596], ["Ga", 0.6676, 0.1678, 0.5587], ["Ga", 0.8346, 0.4997, 0.5589], ["Ga", 0.0013, 0.8346, 0.5586], ["Ga", 0.0001, 0.3342, 0.5588], ["N", 0.0, 0.5, 0.5446], ["N", 0.1667, 0.8333, 0.5446], ["N", 0.0, 0.0, 0.5446], ["N", 0.1667, 0.3333, 0.5446], ["N", 0.3333, 0.6667, 0.5446], ["N", 0.3333, 0.1667, 0.5446], ["N", 0.5, 0.5, 0.5446], ["N", 0.6667, 0.8333, 0.5446], ["N", 0.5, 0.0, 0.5446], ["N", 0.6667, 0.3333, 0.5446], ["N", 0.8333, 0.6667, 0.5446], ["N", 0.8333, 0.1667, 0.5446], ["Ga", 0.0, 0.5, 0.5017], ["Ga", 0.1667, 0.8333, 0.5017], ["Ga", 0.0, 0.0, 0.5017], ["Ga", 0.1667, 0.3333, 0.5017], ["Ga", 0.3333, 0.6667, 0.5017], ["Ga", 0.3333, 0.1667, 0.5017], ["Ga", 0.5, 0.5, 0.5017], ["Ga", 0.6667, 0.8333, 0.5017], ["Ga", 0.5, 0.0, 0.5017], ["Ga", 0.6667, 0.3333, 0.5017], ["Ga", 0.8333, 0.6667, 0.5017], ["Ga", 0.8333, 0.1667, 0.5017], ["N", 0.1667, 0.6667, 0.4876], ["N", 0.3333, 1.0, 0.4876], ["N", 0.1667, 0.1667, 0.4876], ["N", 0.3333, 0.5, 0.4876], ["N", 0.5, 0.8333, 0.4876], ["N", 0.5, 0.3333, 0.4876], ["N", 0.6667, 0.6667, 0.4876], ["N", 0.8333, 1.0, 0.4876], ["N", 0.6667, 0.1667, 0.4876], ["N", 0.8333, 0.5, 0.4876], ["N", 0.0, 0.8333, 0.4876], ["N", 1.0, 0.3333, 0.4876], ["Ga", 0.1667, 0.6667, 0.4447], ["Ga", 0.3333, 1.0, 0.4447], ["Ga", 0.1667, 0.1667, 0.4447], ["Ga", 0.3333, 0.5, 0.4447], ["Ga", 0.5, 0.8333, 0.4447], ["Ga", 0.5, 0.3333, 0.4447], ["Ga", 0.6667, 0.6667, 0.4447], ["Ga", 0.8333, 1.0, 0.4447], ["Ga", 0.6667, 0.1667, 0.4447], ["Ga", 0.8333, 0.5, 0.4447], ["Ga", 0.0, 0.8333, 0.4447], ["Ga", 1.0, 0.3333, 0.4447], ["N", 0.0, 0.5, 0.4307], ["N", 0.1667, 0.8333, 0.4307], ["N", 0.0, 0.0, 0.4307], ["N", 0.1667, 0.3333, 0.4307], ["N", 0.3333, 0.6667, 0.4307], ["N", 0.3333, 0.1667, 0.4307], ["N", 0.5, 0.5, 0.4307], ["N", 0.6667, 0.8333, 0.4307], ["N", 0.5, 0.0, 0.4307], ["N", 0.6667, 0.3333, 0.4307], ["N", 0.8333, 0.6667, 0.4307], ["N", 0.8333, 0.1667, 0.4307], ["Ga", 0.0, 0.5, 0.3877], ["Ga", 0.1667, 0.8333, 0.3877], ["Ga", 0.0, 0.0, 0.3877], ["Ga", 0.1667, 0.3333, 0.3877], ["Ga", 0.3333, 0.6667, 0.3877], ["Ga", 0.3333, 0.1667, 0.3877], ["Ga", 0.5, 0.5, 0.3877], ["Ga", 0.6667, 0.8333, 0.3877], ["Ga", 0.5, 0.0, 0.3877], ["Ga", 0.6667, 0.3333, 0.3877], ["Ga", 0.8333, 0.6667, 0.3877], ["Ga", 0.8333, 0.1667, 0.3877], ["N", 0.1667, 0.6667, 0.3737], ["N", 0.3333, 1.0, 0.3737], ["N", 0.1667, 0.1667, 0.3737], ["N", 0.3333, 0.5, 0.3737], ["N", 0.5, 0.8333, 0.3737], ["N", 0.5, 0.3333, 0.3737], ["N", 0.6667, 0.6667, 0.3737], ["N", 0.8333, 1.0, 0.3737], ["N", 0.6667, 0.1667, 0.3737], ["N", 0.8333, 0.5, 0.3737], ["N", 0.0, 0.8333, 0.3737], ["N", 1.0, 0.3333, 0.3737], ["H", 0.3333, 1.0, 0.3513], ["H", 0.1667, 0.1667, 0.3513], ["H", 0.3333, 0.5, 0.3513], ["H", 0.5, 0.8333, 0.3513], ["H", 0.6667, 0.6667, 0.3513], ["H", 0.6667, 0.1667, 0.3513], ["H", 0.8333, 0.5, 0.3513], ["H", 0.0, 0.8333, 0.3513], ["H", 1.0, 0.3333, 0.3513], ["Ga", 0.9996, 0.4952, 0.9988], ["Ga", 0.1697, 0.836, 0.9987], ["Ga", 0.0057, 0.0023, 0.999], ["Ga", 0.1669, 0.3322, 0.0014], ["Ga", 0.3382, 0.6676, 0.9994], ["Ga", 0.3328, 0.1671, 0.0018], ["Ga", 0.4983, 0.5036, 0.9982], ["Ga", 0.6719, 0.8309, 0.0019], ["Ga", 0.4984, 0.9933, 0.0021], ["Ga", 0.6599, 0.3241, 0.0003], ["Ga", 0.8275, 0.6561, 0.0019], ["Ga", 0.8389, 0.1638, 0.0008], ["N", 0.1675, 0.6664, 0.0118], ["N", 0.3329, 0.0001, 0.0149], ["N", 0.1667, 0.1654, 0.0154], ["N", 0.333, 0.5006, 0.0143], ["N", 0.5043, 0.8303, 0.0152], ["N", 0.5014, 0.3374, 0.0138], ["N", 0.6648, 0.6608, 0.0152], ["N", 0.8377, 0.9964, 0.0147], ["N", 0.6686, 0.1623, 0.0133], ["N", 0.8311, 0.491, 0.0139], ["N", 0.9978, 0.8286, 0.0122], ["N", 0.0013, 0.3336, 0.0147], ["Ga", 0.167, 0.6666, 0.056], ["Ga", 0.3329, 0.9999, 0.0574], ["Ga", 0.1663, 0.1664, 0.0575], ["Ga", 0.3339, 0.5004, 0.0569], ["Ga", 0.5004, 0.8324, 0.0575], ["Ga", 0.5006, 0.335, 0.0568], ["Ga", 0.6656, 0.6651, 0.0575], ["Ga", 0.8342, 0.9994, 0.0572], ["Ga", 0.6673, 0.1663, 0.0569], ["Ga", 0.8332, 0.4984, 0.0569], ["Ga", 0.0001, 0.8334, 0.0563], ["Ga", 0.0005, 0.3338, 0.0571], ["N", 0.0, 0.5, 0.071], ["N", 0.1667, 0.8333, 0.071], ["N", 0.0, 0.0, 0.071], ["N", 0.1667, 0.3333, 0.071], ["N", 0.3333, 0.6667, 0.071], ["N", 0.3333, 0.1667, 0.071], ["N", 0.5, 0.5, 0.071], ["N", 0.6667, 0.8333, 0.071], ["N", 0.5, 0.0, 0.071], ["N", 0.6667, 0.3333, 0.071], ["N", 0.8333, 0.6667, 0.071], ["N", 0.8333, 0.1667, 0.071], ["Ga", 0.0, 0.5, 0.114], ["Ga", 0.1667, 0.8333, 0.114], ["Ga", 0.0, 0.0, 0.114], ["Ga", 0.1667, 0.3333, 0.114], ["Ga", 0.3333, 0.6667, 0.114], ["Ga", 0.3333, 0.1667, 0.114], ["Ga", 0.5, 0.5, 0.114], ["Ga", 0.6667, 0.8333, 0.114], ["Ga", 0.5, 0.0, 0.114], ["Ga", 0.6667, 0.3333, 0.114], ["Ga", 0.8333, 0.6667, 0.114], ["Ga", 0.8333, 0.1667, 0.114], ["N", 0.1667, 0.6667, 0.128], ["N", 0.3333, 1.0, 0.128], ["N", 0.1667, 0.1667, 0.128], ["N", 0.3333, 0.5, 0.128], ["N", 0.5, 0.8333, 0.128], ["N", 0.5, 0.3333, 0.128], ["N", 0.6667, 0.6667, 0.128], ["N", 0.8333, 1.0, 0.128], ["N", 0.6667, 0.1667, 0.128], ["N", 0.8333, 0.5, 0.128], ["N", 0.0, 0.8333, 0.128], ["N", 1.0, 0.3333, 0.128], ["Ga", 0.1667, 0.6667, 0.171], ["Ga", 0.3333, 1.0, 0.171], ["Ga", 0.1667, 0.1667, 0.171], ["Ga", 0.3333, 0.5, 0.171], ["Ga", 0.5, 0.8333, 0.171], ["Ga", 0.5, 0.3333, 0.171], ["Ga", 0.6667, 0.6667, 0.171], ["Ga", 0.8333, 1.0, 0.171], ["Ga", 0.6667, 0.1667, 0.171], ["Ga", 0.8333, 0.5, 0.171], ["Ga", 0.0, 0.8333, 0.171], ["Ga", 1.0, 0.3333, 0.171], ["N", 0.0, 0.5, 0.185], ["N", 0.1667, 0.8333, 0.185], ["N", 0.0, 0.0, 0.185], ["N", 0.1667, 0.3333, 0.185], ["N", 0.3333, 0.6667, 0.185], ["N", 0.3333, 0.1667, 0.185], ["N", 0.5, 0.5, 0.185], ["N", 0.6667, 0.8333, 0.185], ["N", 0.5, 0.0, 0.185], ["N", 0.6667, 0.3333, 0.185], ["N", 0.8333, 0.6667, 0.185], ["N", 0.8333, 0.1667, 0.185], ["Ga", 0.0, 0.5, 0.228], ["Ga", 0.1667, 0.8333, 0.228], ["Ga", 0.0, 0.0, 0.228], ["Ga", 0.1667, 0.3333, 0.228], ["Ga", 0.3333, 0.6667, 0.228], ["Ga", 0.3333, 0.1667, 0.228], ["Ga", 0.5, 0.5, 0.228], ["Ga", 0.6667, 0.8333, 0.228], ["Ga", 0.5, 0.0, 0.228], ["Ga", 0.6667, 0.3333, 0.228], ["Ga", 0.8333, 0.6667, 0.228], ["Ga", 0.8333, 0.1667, 0.228], ["N", 0.1667, 0.6667, 0.242], ["N", 0.3333, 1.0, 0.242], ["N", 0.1667, 0.1667, 0.242], ["N", 0.3333, 0.5, 0.242], ["N", 0.5, 0.8333, 0.242], ["N", 0.5, 0.3333, 0.242], ["N", 0.6667, 0.6667, 0.242], ["N", 0.8333, 1.0, 0.242], ["N", 0.6667, 0.1667, 0.242], ["N", 0.8333, 0.5, 0.242], ["N", 0.0, 0.8333, 0.242], ["N", 1.0, 0.3333, 0.242], ["H", 0.3333, 1.0, 0.2644], ["H", 0.1667, 0.1667, 0.2644], ["H", 0.3333, 0.5, 0.2644], ["H", 0.5, 0.8333, 0.2644], ["H", 0.6667, 0.6667, 0.2644], ["H", 0.6667, 0.1667, 0.2644], ["H", 0.8333, 0.5, 0.2644], ["H", 0.0, 0.8333, 0.2644], ["H", 1.0, 0.3333, 0.2644], ["O", 0.9462, 0.9098, 0.7847], ["O", 0.7151, 0.0228, 0.8838], ["O", 0.4338, 0.4813, 0.8727], ["O", 0.4655, 0.9643, 0.9632], ["O", 0.526, 0.503, 0.6572], ["O", 0.6156, 0.8369, 0.6522], ["O", 0.4675, 0.5179, 0.957], ["Al", 0.1726, 0.6715, 0.6748], ["Al", 0.5272, 0.897, 0.8767], ["O", 0.9829, 0.4477, 0.7754], ["Al", 0.0231, 0.482, 0.9191], ["O", 0.4966, 0.8194, 0.9151], ["Al", 0.524, 0.7009, 0.9396], ["O", 0.4177, 0.9246, 0.7977], ["O", 0.5313, 0.247, 0.8215], ["O", 0.6513, 0.1448, 0.7609], ["Al", 0.3351, 0.3425, 0.9428], ["O", 0.8003, 0.9451, 0.7403], ["O", 0.7152, 0.9795, 0.7958], ["Nb", 0.347, 0.8395, 0.9339], ["Al", 0.2127, 0.255, 0.7775], ["Al", 0.1232, 0.281, 0.7258], ["Al", 0.0165, 0.3319, 0.6733], ["Al", 0.9014, 0.5216, 0.7983], ["O", 0.5192, 0.0553, 0.6541], ["O", 0.1864, 0.6845, 0.7141], ["O", 0.9493, 0.2895, 0.9128], ["Nb", 0.9533, 0.8014, 0.6847], ["O", 0.1884, 0.8635, 0.9578], ["O", 0.1641, 0.1493, 0.7469], ["O", 0.692, 0.3591, 0.6574], ["O", 0.0315, 0.8591, 0.7242], ["O", 0.2776, 0.3474, 0.7007], ["O", 0.8176, 0.6675, 0.6519], ["Al", 0.1624, 0.6868, 0.878], ["Nb", 0.5958, 0.6042, 0.8538], ["Al", 0.3381, 0.0083, 0.88], ["Al", 0.8367, 0.2029, 0.8809], ["Al", 0.5758, 0.9807, 0.7765], ["O", 0.1696, 0.6619, 0.9213], ["O", 0.051, 0.0237, 0.9586], ["O", 0.8891, 0.1489, 0.9632], ["Nb", 0.3076, 0.8253, 0.7405], ["O", 0.8636, 0.4868, 0.9105], ["O", 0.8477, 0.8278, 0.8654], ["Al", 0.8463, 0.5018, 0.871], ["Al", 0.1035, 0.9283, 0.9354], ["O", 0.063, 0.1681, 0.8006], ["Al", 0.481, 0.2083, 0.9372], ["O", 0.1598, 0.9559, 0.8967], ["O", 0.3731, 0.6961, 0.9593], ["O", 0.1305, 0.2865, 0.6535], ["O", 0.8131, 0.6703, 0.754], ["Al", 0.9829, 0.7944, 0.7659], ["Nb", 0.719, 0.498, 0.738], ["Al", 0.442, 0.4938, 0.6923], ["O", 0.8426, 0.224, 0.6575], ["O", 0.4155, 0.048, 0.9177], ["O", 0.958, 0.4698, 0.9589], ["O", 0.5023, 0.0291, 0.8605], ["Nb", 0.0131, 0.1712, 0.9334], ["O", 0.4854, 0.8559, 0.7467], ["O", 0.7048, 0.5288, 0.8664], ["O", 0.6874, 0.026, 0.695], ["Al", 0.5798, 0.2081, 0.8546], ["O", 0.1145, 0.784, 0.6597], ["Al", 0.5475, 0.1861, 0.7395], ["O", 0.34, 0.1781, 0.6549], ["O", 0.0017, 0.6854, 0.873], ["O", 0.473, 0.6693, 0.6999], ["Al", 0.3939, 0.0782, 0.6807], ["O", 0.938, 0.7968, 0.9228], ["Al", 0.8381, 0.0101, 0.7044], ["O", 0.178, 0.3235, 0.9615], ["Al", 0.551, 0.3745, 0.7947], ["Al", 0.3369, 0.173, 0.8303], ["Al", 0.6942, 0.5147, 0.6723], ["O", 0.2435, 0.0684, 0.6987], ["O", 0.5563, 0.1915, 0.7007], ["O", 0.2044, 0.7024, 0.8378], ["O", 0.7428, 0.2922, 0.8721], ["O", 0.6832, 0.798, 0.9624], ["O", 0.1591, 0.4351, 0.8188], ["Al", 0.802, 0.4664, 0.946], ["Al", 0.2028, 0.0209, 0.7353], ["O", 0.789, 0.3786, 0.7303], ["Nb", 0.2285, 0.8272, 0.8079], ["O", 0.239, 0.683, 0.7753], ["O", 0.0301, 0.3751, 0.7117], ["O", 0.5853, 0.7813, 0.8618], ["O", 0.846, 0.6068, 0.6998], ["Al", 0.6746, 0.1862, 0.6739], ["O", 0.9122, 0.0192, 0.9096], ["O", 0.0581, 0.5029, 0.6578], ["O", 0.05, 0.9904, 0.6561], ["O", 0.6609, 0.72, 0.9118], ["O", 0.4127, 0.1922, 0.8693], ["O", 0.2073, 0.2647, 0.9121], ["O", 0.2158, 0.4008, 0.7602], ["O", 0.0109, 0.7034, 0.7973], ["O", 0.3511, 0.2727, 0.7981], ["Al", 0.7772, 0.7358, 0.9396], ["O", 0.967, 0.2543, 0.8529], ["O", 0.3862, 0.9077, 0.6969], ["O", 0.5622, 0.5293, 0.8169], ["O", 0.4569, 0.3303, 0.9167], ["O", 0.0877, 0.503, 0.88], ["O", 0.3517, 0.2013, 0.9622], ["O", 0.2286, 0.2299, 0.8514], ["Al", 0.7539, 0.8824, 0.8867], ["O", 0.9518, 0.2062, 0.7526], ["Al", 0.1645, 0.5012, 0.7813], ["Al", 0.0435, 0.4413, 0.8443], ["Al", 0.1786, 0.1636, 0.6752], ["Nb", 0.5145, 0.8396, 0.6837], ["O", 0.5363, 0.3346, 0.7545], ["O", 0.7345, 0.4599, 0.7858], ["Al", 0.9828, 0.8253, 0.8838], ["Nb", 0.8791, 0.0272, 0.7752], ["O", 0.175, 0.8816, 0.7657], ["O", 0.2493, 0.9822, 0.8332], ["O", 0.0151, 0.1437, 0.6983], ["O", 0.3237, 0.8375, 0.886], ["O", 0.3752, 0.0374, 0.7422], ["O", 0.8263, 0.8578, 0.6889], ["O", 0.6475, 0.3106, 0.9575], ["Al", 0.3419, 0.3013, 0.8843], ["Al", 0.9135, 0.3379, 0.7432], ["O", 0.5913, 0.4894, 0.7071], ["Al", 0.1055, 0.2554, 0.8332], ["O", 0.9095, 0.4734, 0.835], ["O", 0.784, 0.6055, 0.9616], ["O", 0.335, 0.7192, 0.6564]]}, "structure_after_r2scan": {"lattice_angstrom": [[9.567, 5.524, 0.0], [-9.567, 5.524, 0.0], [0.0, 0.0, 45.572]], "sites_fractional": [["Ga", 0.0047, 0.5013, 0.6168], ["Ga", 0.1572, 0.8295, 0.6179], ["Ga", 0.0046, 0.0002, 0.617], ["Ga", 0.1647, 0.3297, 0.6146], ["Ga", 0.3347, 0.6742, 0.6161], ["Ga", 0.3353, 0.1688, 0.6152], ["Ga", 0.5008, 0.5009, 0.6171], ["Ga", 0.6624, 0.8342, 0.6143], ["Ga", 0.499, 0.0047, 0.6146], ["Ga", 0.6696, 0.3374, 0.6166], ["Ga", 0.8318, 0.6689, 0.6127], ["Ga", 0.8344, 0.1725, 0.6166], ["N", 0.166, 0.6689, 0.602], ["N", 0.3266, 0.9956, 0.6025], ["N", 0.1679, 0.1661, 0.6006], ["N", 0.3335, 0.5031, 0.6036], ["N", 0.4978, 0.8381, 0.6004], ["N", 0.5033, 0.3365, 0.6016], ["N", 0.6627, 0.6679, 0.6008], ["N", 0.8354, 0.0035, 0.6039], ["N", 0.6688, 0.1708, 0.6015], ["N", 0.8379, 0.5016, 0.602], ["N", 0.999, 0.8339, 0.6008], ["N", 0.9999, 0.3349, 0.6013], ["Ga", 0.1663, 0.6673, 0.5593], ["Ga", 0.3315, 0.9986, 0.5593], ["Ga", 0.1668, 0.1662, 0.5586], ["Ga", 0.3338, 0.5007, 0.5596], ["Ga", 0.4992, 0.8339, 0.5583], ["Ga", 0.5007, 0.3339, 0.5591], ["Ga", 0.6655, 0.6664, 0.5584], ["Ga", 0.8345, 0.0011, 0.5597], ["Ga", 0.6673, 0.1676, 0.5589], ["Ga", 0.8343, 0.4995, 0.5591], ["Ga", 0.0009, 0.834, 0.5586], ["Ga", 0.9997, 0.3338, 0.5588], ["N", 0.0, 0.5, 0.5446], ["N", 0.1667, 0.8333, 0.5446], ["N", 0.0, 0.0, 0.5446], ["N", 0.1667, 0.3333, 0.5446], ["N", 0.3333, 0.6667, 0.5446], ["N", 0.3333, 0.1667, 0.5446], ["N", 0.5, 0.5, 0.5446], ["N", 0.6667, 0.8333, 0.5446], ["N", 0.5, 0.0, 0.5446], ["N", 0.6667, 0.3333, 0.5446], ["N", 0.8333, 0.6667, 0.5446], ["N", 0.8333, 0.1667, 0.5446], ["Ga", 0.0, 0.5, 0.5017], ["Ga", 0.1667, 0.8333, 0.5017], ["Ga", 0.0, 0.0, 0.5017], ["Ga", 0.1667, 0.3333, 0.5017], ["Ga", 0.3333, 0.6667, 0.5017], ["Ga", 0.3333, 0.1667, 0.5017], ["Ga", 0.5, 0.5, 0.5017], ["Ga", 0.6667, 0.8333, 0.5017], ["Ga", 0.5, 0.0, 0.5017], ["Ga", 0.6667, 0.3333, 0.5017], ["Ga", 0.8333, 0.6667, 0.5017], ["Ga", 0.8333, 0.1667, 0.5017], ["N", 0.1667, 0.6667, 0.4876], ["N", 0.3333, 1.0, 0.4876], ["N", 0.1667, 0.1667, 0.4876], ["N", 0.3333, 0.5, 0.4876], ["N", 0.5, 0.8333, 0.4876], ["N", 0.5, 0.3333, 0.4876], ["N", 0.6667, 0.6667, 0.4876], ["N", 0.8333, 1.0, 0.4876], ["N", 0.6667, 0.1667, 0.4876], ["N", 0.8333, 0.5, 0.4876], ["N", 0.0, 0.8333, 0.4876], ["N", 1.0, 0.3333, 0.4876], ["Ga", 0.1667, 0.6667, 0.4447], ["Ga", 0.3333, 1.0, 0.4447], ["Ga", 0.1667, 0.1667, 0.4447], ["Ga", 0.3333, 0.5, 0.4447], ["Ga", 0.5, 0.8333, 0.4447], ["Ga", 0.5, 0.3333, 0.4447], ["Ga", 0.6667, 0.6667, 0.4447], ["Ga", 0.8333, 1.0, 0.4447], ["Ga", 0.6667, 0.1667, 0.4447], ["Ga", 0.8333, 0.5, 0.4447], ["Ga", 0.0, 0.8333, 0.4447], ["Ga", 1.0, 0.3333, 0.4447], ["N", 0.0, 0.5, 0.4307], ["N", 0.1667, 0.8333, 0.4307], ["N", 0.0, 0.0, 0.4307], ["N", 0.1667, 0.3333, 0.4307], ["N", 0.3333, 0.6667, 0.4307], ["N", 0.3333, 0.1667, 0.4307], ["N", 0.5, 0.5, 0.4307], ["N", 0.6667, 0.8333, 0.4307], ["N", 0.5, 0.0, 0.4307], ["N", 0.6667, 0.3333, 0.4307], ["N", 0.8333, 0.6667, 0.4307], ["N", 0.8333, 0.1667, 0.4307], ["Ga", 0.0, 0.5, 0.3877], ["Ga", 0.1667, 0.8333, 0.3877], ["Ga", 0.0, 0.0, 0.3877], ["Ga", 0.1667, 0.3333, 0.3877], ["Ga", 0.3333, 0.6667, 0.3877], ["Ga", 0.3333, 0.1667, 0.3877], ["Ga", 0.5, 0.5, 0.3877], ["Ga", 0.6667, 0.8333, 0.3877], ["Ga", 0.5, 0.0, 0.3877], ["Ga", 0.6667, 0.3333, 0.3877], ["Ga", 0.8333, 0.6667, 0.3877], ["Ga", 0.8333, 0.1667, 0.3877], ["N", 0.1667, 0.6667, 0.3737], ["N", 0.3333, 1.0, 0.3737], ["N", 0.1667, 0.1667, 0.3737], ["N", 0.3333, 0.5, 0.3737], ["N", 0.5, 0.8333, 0.3737], ["N", 0.5, 0.3333, 0.3737], ["N", 0.6667, 0.6667, 0.3737], ["N", 0.8333, 1.0, 0.3737], ["N", 0.6667, 0.1667, 0.3737], ["N", 0.8333, 0.5, 0.3737], ["N", 0.0, 0.8333, 0.3737], ["N", 1.0, 0.3333, 0.3737], ["H", 0.3333, 1.0, 0.3513], ["H", 0.1667, 0.1667, 0.3513], ["H", 0.3333, 0.5, 0.3513], ["H", 0.5, 0.8333, 0.3513], ["H", 0.6667, 0.6667, 0.3513], ["H", 0.6667, 0.1667, 0.3513], ["H", 0.8333, 0.5, 0.3513], ["H", 0.0, 0.8333, 0.3513], ["H", 1.0, 0.3333, 0.3513], ["Ga", 0.9991, 0.496, 0.9988], ["Ga", 0.1693, 0.8372, 0.9985], ["Ga", 0.0054, 0.0034, 0.9988], ["Ga", 0.1667, 0.3332, 0.0009], ["Ga", 0.3381, 0.6691, 0.9991], ["Ga", 0.3323, 0.1676, 0.0017], ["Ga", 0.4979, 0.5045, 0.9977], ["Ga", 0.6716, 0.8321, 0.0017], ["Ga", 0.4978, 0.9946, 0.0013], ["Ga", 0.6593, 0.3246, 0.9999], ["Ga", 0.8267, 0.6567, 0.0017], ["Ga", 0.8385, 0.1646, 0.0005], ["N", 0.1673, 0.6674, 0.0117], ["N", 0.3326, 0.0007, 0.0149], ["N", 0.1664, 0.1663, 0.0152], ["N", 0.3333, 0.5021, 0.014], ["N", 0.5042, 0.832, 0.0149], ["N", 0.5012, 0.3382, 0.0136], ["N", 0.6641, 0.6614, 0.015], ["N", 0.8378, 0.9975, 0.0146], ["N", 0.6682, 0.1631, 0.0132], ["N", 0.8304, 0.4917, 0.0138], ["N", 0.9974, 0.8294, 0.0121], ["N", 0.0013, 0.3345, 0.0145], ["Ga", 0.1669, 0.6668, 0.0559], ["Ga", 0.3329, 0.0001, 0.0572], ["Ga", 0.1663, 0.1665, 0.0574], ["Ga", 0.3338, 0.5006, 0.0567], ["Ga", 0.5005, 0.8329, 0.0573], ["Ga", 0.5005, 0.3352, 0.0567], ["Ga", 0.6654, 0.6652, 0.0573], ["Ga", 0.8344, 0.9996, 0.0571], ["Ga", 0.6671, 0.1663, 0.0567], ["Ga", 0.833, 0.4984, 0.0568], ["Ga", 0.0, 0.8335, 0.0562], ["Ga", 0.0006, 0.3339, 0.057], ["N", 0.0, 0.5, 0.071], ["N", 0.1667, 0.8333, 0.071], ["N", 0.0, 0.0, 0.071], ["N", 0.1667, 0.3333, 0.071], ["N", 0.3333, 0.6667, 0.071], ["N", 0.3333, 0.1667, 0.071], ["N", 0.5, 0.5, 0.071], ["N", 0.6667, 0.8333, 0.071], ["N", 0.5, 0.0, 0.071], ["N", 0.6667, 0.3333, 0.071], ["N", 0.8333, 0.6667, 0.071], ["N", 0.8333, 0.1667, 0.071], ["Ga", 0.0, 0.5, 0.114], ["Ga", 0.1667, 0.8333, 0.114], ["Ga", 0.0, 0.0, 0.114], ["Ga", 0.1667, 0.3333, 0.114], ["Ga", 0.3333, 0.6667, 0.114], ["Ga", 0.3333, 0.1667, 0.114], ["Ga", 0.5, 0.5, 0.114], ["Ga", 0.6667, 0.8333, 0.114], ["Ga", 0.5, 0.0, 0.114], ["Ga", 0.6667, 0.3333, 0.114], ["Ga", 0.8333, 0.6667, 0.114], ["Ga", 0.8333, 0.1667, 0.114], ["N", 0.1667, 0.6667, 0.128], ["N", 0.3333, 1.0, 0.128], ["N", 0.1667, 0.1667, 0.128], ["N", 0.3333, 0.5, 0.128], ["N", 0.5, 0.8333, 0.128], ["N", 0.5, 0.3333, 0.128], ["N", 0.6667, 0.6667, 0.128], ["N", 0.8333, 1.0, 0.128], ["N", 0.6667, 0.1667, 0.128], ["N", 0.8333, 0.5, 0.128], ["N", 0.0, 0.8333, 0.128], ["N", 1.0, 0.3333, 0.128], ["Ga", 0.1667, 0.6667, 0.171], ["Ga", 0.3333, 1.0, 0.171], ["Ga", 0.1667, 0.1667, 0.171], ["Ga", 0.3333, 0.5, 0.171], ["Ga", 0.5, 0.8333, 0.171], ["Ga", 0.5, 0.3333, 0.171], ["Ga", 0.6667, 0.6667, 0.171], ["Ga", 0.8333, 1.0, 0.171], ["Ga", 0.6667, 0.1667, 0.171], ["Ga", 0.8333, 0.5, 0.171], ["Ga", 0.0, 0.8333, 0.171], ["Ga", 1.0, 0.3333, 0.171], ["N", 0.0, 0.5, 0.185], ["N", 0.1667, 0.8333, 0.185], ["N", 0.0, 0.0, 0.185], ["N", 0.1667, 0.3333, 0.185], ["N", 0.3333, 0.6667, 0.185], ["N", 0.3333, 0.1667, 0.185], ["N", 0.5, 0.5, 0.185], ["N", 0.6667, 0.8333, 0.185], ["N", 0.5, 0.0, 0.185], ["N", 0.6667, 0.3333, 0.185], ["N", 0.8333, 0.6667, 0.185], ["N", 0.8333, 0.1667, 0.185], ["Ga", 0.0, 0.5, 0.228], ["Ga", 0.1667, 0.8333, 0.228], ["Ga", 0.0, 0.0, 0.228], ["Ga", 0.1667, 0.3333, 0.228], ["Ga", 0.3333, 0.6667, 0.228], ["Ga", 0.3333, 0.1667, 0.228], ["Ga", 0.5, 0.5, 0.228], ["Ga", 0.6667, 0.8333, 0.228], ["Ga", 0.5, 0.0, 0.228], ["Ga", 0.6667, 0.3333, 0.228], ["Ga", 0.8333, 0.6667, 0.228], ["Ga", 0.8333, 0.1667, 0.228], ["N", 0.1667, 0.6667, 0.242], ["N", 0.3333, 1.0, 0.242], ["N", 0.1667, 0.1667, 0.242], ["N", 0.3333, 0.5, 0.242], ["N", 0.5, 0.8333, 0.242], ["N", 0.5, 0.3333, 0.242], ["N", 0.6667, 0.6667, 0.242], ["N", 0.8333, 1.0, 0.242], ["N", 0.6667, 0.1667, 0.242], ["N", 0.8333, 0.5, 0.242], ["N", 0.0, 0.8333, 0.242], ["N", 1.0, 0.3333, 0.242], ["H", 0.3333, 1.0, 0.2644], ["H", 0.1667, 0.1667, 0.2644], ["H", 0.3333, 0.5, 0.2644], ["H", 0.5, 0.8333, 0.2644], ["H", 0.6667, 0.6667, 0.2644], ["H", 0.6667, 0.1667, 0.2644], ["H", 0.8333, 0.5, 0.2644], ["H", 0.0, 0.8333, 0.2644], ["H", 1.0, 0.3333, 0.2644], ["O", 0.9396, 0.9048, 0.7848], ["O", 0.717, 0.0239, 0.8819], ["O", 0.4277, 0.4758, 0.8717], ["O", 0.4672, 0.9766, 0.9623], ["O", 0.5225, 0.4972, 0.6573], ["O", 0.6096, 0.8261, 0.6526], ["O", 0.4661, 0.5197, 0.9564], ["Al", 0.1684, 0.6676, 0.6746], ["Al", 0.5283, 0.8983, 0.8759], ["O", 0.9804, 0.4422, 0.7752], ["Al", 0.0215, 0.483, 0.9194], ["O", 0.4971, 0.8254, 0.9146], ["Al", 0.5239, 0.706, 0.9392], ["O", 0.4069, 0.9126, 0.7986], ["O", 0.5266, 0.243, 0.8215], ["O", 0.6321, 0.1324, 0.762], ["Al", 0.3337, 0.3421, 0.9425], ["O", 0.7913, 0.9361, 0.7409], ["O", 0.7053, 0.9706, 0.7959], ["Nb", 0.3464, 0.8447, 0.9331], ["Al", 0.2047, 0.2476, 0.7776], ["Al", 0.1175, 0.2718, 0.7255], ["Al", 0.0114, 0.3282, 0.6728], ["Al", 0.8948, 0.5108, 0.7985], ["O", 0.5133, 0.0493, 0.6542], ["O", 0.1768, 0.6768, 0.7139], ["O", 0.9475, 0.2897, 0.9127], ["Nb", 0.9497, 0.7971, 0.6848], ["O", 0.187, 0.8651, 0.9577], ["O", 0.1561, 0.1419, 0.747], ["O", 0.6865, 0.3532, 0.6576], ["O", 0.0254, 0.849, 0.7254], ["O", 0.2722, 0.3352, 0.7003], ["O", 0.8151, 0.6635, 0.6524], ["Al", 0.1581, 0.6868, 0.8789], ["Nb", 0.5888, 0.5988, 0.8528], ["Al", 0.3319, 0.0039, 0.8782], ["Al", 0.8375, 0.206, 0.8801], ["Al", 0.5644, 0.9704, 0.7773], ["O", 0.1676, 0.6673, 0.9218], ["O", 0.0477, 0.0233, 0.9583], ["O", 0.8864, 0.1505, 0.9629], ["Nb", 0.298, 0.8172, 0.7404], ["O", 0.8619, 0.4869, 0.9103], ["O", 0.8497, 0.832, 0.8645], ["Al", 0.8417, 0.499, 0.8707], ["Al", 0.1, 0.9275, 0.9351], ["O", 0.0544, 0.1661, 0.8004], ["Al", 0.4784, 0.2049, 0.9372], ["O", 0.1568, 0.9541, 0.8965], ["O", 0.3756, 0.7041, 0.959], ["O", 0.1227, 0.2791, 0.6533], ["O", 0.8063, 0.6626, 0.7541], ["Al", 0.9745, 0.7867, 0.7666], ["Nb", 0.7155, 0.4901, 0.7381], ["Al", 0.4365, 0.4833, 0.6923], ["O", 0.8366, 0.219, 0.6577], ["O", 0.4105, 0.0454, 0.9164], ["O", 0.9568, 0.4716, 0.9588], ["O", 0.5007, 0.0285, 0.8601], ["Nb", 0.0103, 0.1714, 0.9331], ["O", 0.4744, 0.8472, 0.747], ["O", 0.702, 0.5287, 0.8652], ["O", 0.6804, 0.0173, 0.6949], ["Al", 0.5764, 0.207, 0.8548], ["O", 0.111, 0.7798, 0.6591], ["Al", 0.534, 0.1758, 0.7399], ["O", 0.3322, 0.1694, 0.6549], ["O", 0.9979, 0.6843, 0.8729], ["O", 0.4625, 0.6571, 0.6999], ["Al", 0.3854, 0.0691, 0.6809], ["O", 0.9348, 0.7972, 0.9223], ["Al", 0.8318, 0.0036, 0.7052], ["O", 0.1775, 0.3256, 0.9611], ["Al", 0.5449, 0.3676, 0.7944], ["Al", 0.3318, 0.1677, 0.8303], ["Al", 0.6908, 0.5093, 0.6729], ["O", 0.23, 0.0539, 0.6981], ["O", 0.5472, 0.1826, 0.701], ["O", 0.1871, 0.6804, 0.8375], ["O", 0.7388, 0.2917, 0.8722], ["O", 0.6826, 0.8004, 0.9621], ["O", 0.162, 0.4341, 0.8183], ["Al", 0.8002, 0.4667, 0.9457], ["Al", 0.1911, 0.0117, 0.7351], ["O", 0.7867, 0.3713, 0.7299], ["Nb", 0.2182, 0.8162, 0.8081], ["O", 0.2318, 0.6764, 0.7756], ["O", 0.0302, 0.3706, 0.711], ["O", 0.5818, 0.7781, 0.8612], ["O", 0.8421, 0.6, 0.7001], ["Al", 0.6674, 0.1784, 0.6746], ["O", 0.9098, 0.0205, 0.9093], ["O", 0.0547, 0.4991, 0.6573], ["O", 0.0411, 0.983, 0.6557], ["O", 0.6594, 0.7222, 0.9115], ["O", 0.408, 0.1892, 0.8689], ["O", 0.2038, 0.2621, 0.912], ["O", 0.2091, 0.393, 0.7596], ["O", 0.0013, 0.693, 0.7975], ["O", 0.3435, 0.2623, 0.7975], ["Al", 0.7746, 0.7365, 0.9394], ["O", 0.9703, 0.2641, 0.853], ["O", 0.3785, 0.8983, 0.6967], ["O", 0.5558, 0.5236, 0.8158], ["O", 0.4531, 0.3262, 0.9163], ["O", 0.0901, 0.5051, 0.8812], ["O", 0.3501, 0.2007, 0.962], ["O", 0.223, 0.2252, 0.8509], ["Al", 0.7532, 0.8822, 0.8858], ["O", 0.9412, 0.197, 0.7514], ["Al", 0.1618, 0.4955, 0.7812], ["Al", 0.058, 0.46, 0.8441], ["Al", 0.1708, 0.1556, 0.6753], ["Nb", 0.5064, 0.8286, 0.6838], ["O", 0.5293, 0.3276, 0.7541], ["O", 0.7289, 0.45, 0.7853], ["Al", 0.9805, 0.8253, 0.8834], ["Nb", 0.8703, 0.0209, 0.7756], ["O", 0.1691, 0.8744, 0.7676], ["O", 0.2449, 0.9737, 0.8346], ["O", 0.0094, 0.134, 0.6984], ["O", 0.3209, 0.8353, 0.8849], ["O", 0.3617, 0.0268, 0.7412], ["O", 0.8221, 0.8513, 0.6898], ["O", 0.6459, 0.3109, 0.9571], ["Al", 0.3369, 0.2967, 0.884], ["Al", 0.916, 0.3371, 0.7425], ["O", 0.5865, 0.4817, 0.7073], ["Al", 0.1005, 0.2548, 0.8331], ["O", 0.908, 0.4698, 0.8353], ["O", 0.7825, 0.6064, 0.9612], ["O", 0.3304, 0.7148, 0.6561]]}, "definitions": "The barrier for holes is the channel's valence edge less the insulator's, and that for electrons is the insulator's conduction edge less the channel's. By our own rule, the glass's valence edge passes over one filled level for every 20 anions, which in oxides usually puts it 0.2 to 0.7 eV under the highest, and with nitrogen can put it further. Its conduction edge passes over up to as many empty levels that are spread over fewer than ten atoms.", "run_times": ["r²SCAN and HSE06 on the channel's crystal (4 atoms): 11 s on 16 vCPUs (Intel Xeon).", "melt, quench and vibrations of the glass with PET-MAD, 6 runs (119 atoms): 934 to 1,156 s each on 4 vCPUs (Intel Xeon).", "r²SCAN relaxation of the glass in the DFT code, 6 runs (119 atoms): 106 to 622 s each on 16 vCPUs (AMD EPYC, Intel Xeon).", "levels of the glass in the DFT code, once with HSE06 and twice with dielectric-dependent PBE0, 6 runs (119 atoms): 239 to 442 s each on 16 vCPUs (AMD EPYC, Intel Xeon).", "melt and quench of the insulator on the channel with PET-MAD, 10 runs (301 atoms): 897 to 3,770 s each on 16 vCPUs (AMD EPYC, Intel Xeon).", "r²SCAN relaxation of the stack in the DFT code, 10 runs (391 atoms): 380 to 1,003 s each on 16 vCPUs (AMD EPYC, Intel Xeon)."]}